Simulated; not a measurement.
{"formula": "Li4Cu3CrO8", "space_group": "R-3m", "property": "relaxed structure and formation energy", "method": {"name": "r²SCAN+U (U = 3 eV on Cu and 1 eV on Cr)", "program": "dft", "known_error": "On oxides, oxysalts and halides of mono- and divalent Cu in our tests, each left out of the fit of its elements' energies, it missed measured formation enthalpies by 0.02 eV per atom on average. Its competing phases and elements may have used any of our builds. Put on one zero, their energies agreed within 0.13 meV per atom in nine of ten, but about one magnetic run in fifty ended in another state."}, "notes": ["A learned potential took the relaxation's first steps, and DFT finished it. No distortion of lower symmetry was looked for, except any that an order of spins or orbitals brings, so the crystal may be unstable against one.", "The hull is built from a list of measured and predicted phases of these elements, in the same method. Most of those were relaxed by a learned potential and then loosely by DFT, which in a few left the potential's cell as it was.", "The energies of the metals with a U, and of O₂, F₂ and Cl₂, each have a shift that is fitted to measured formation enthalpies.", "A label such as Li1 counts that element's sites, in the structure's order.", "The formation energy is relative to bcc Li, Cu's fitted energy, Cr's fitted energy and O₂'s fitted energy.", "Our list of phases has no other structure of this formula, so none was compared.", "In our tests on ten oxides and oxychlorides of divalent Cu, the gap in r²SCAN with a U missed measured ones by 0.4 eV on average, and was from 1.0 too narrow to 0.4 too wide.", "r²SCAN+U can choose the wrong magnetic order, or give one to a crystal that really has none."], "structure": {"cell": {"a": 5.791, "c": 14.204}, "sites": [["Li", "3a", 0, 0, 0], ["Li", "9e", 0.5, 0, 0], ["Cu", "9d", 0.5, 0, 0.5], ["Cr", "3b", 0, 0, 0.5], ["O", "6c", 0, 0, 0.2441], ["O", "18h", 0.1643, 0.8357, 0.5757]], "relaxed_in": "r²SCAN+U (U = 3 eV on Cu and 1 eV on Cr)", "before_relaxation": {"source": "a calculated one from the Alexandria database", "space_group": "R-3m", "cell": {"a": 5.889, "c": 14.423}, "sites": [["Li", "3a", 0, 0, 0], ["Li", "9e", 0.5, 0, 0], ["Cu", "9d", 0.5, 0, 0.5], ["Cr", "3b", 0, 0, 0.5], ["O", "6c", 0, 0, 0.2428], ["O", "18h", 0.1646, 0.8354, 0.5763]]}}, "values": {"formation_energy_eV_per_atom": -1.548, "energy_above_hull_meV_per_atom": 67, "band_gap_eV": 0.59, "density_g_per_cm3": 4.81, "volume_Å3_per_atom": 8.6, "magnetic_order": "antiferromagnetic", "kind_of_order_is_decided_in_this_method": true, "net_moment_μB_per_formula_unit": 0.0, "dimensions_of_bonding": 3, "is_polar": false, "nearest_neighbours_Å": {"Cr–O": 1.97, "Cu–O": 2.0, "Li–O": 2.1}, "neighbours": {"Li1": "6 O at 2.13 Å [LiO₆ octahedron]", "Li2": "6 O at 2.10 Å [LiO₆ octahedron, angles 85 to 95°]", "Cu": "6 O at 2.00 Å [CuO₆ octahedron, angles 85 to 95°]", "Cr": "6 O at 1.97 Å [CrO₆ octahedron]", "O1": "3 Cu at 2.00 Å and 3 Li at 2.10 Å", "O2": "1 Cr at 1.97 Å, 2 Cu at 2.00 Å and 3 Li (2 at 2.10 and 1 at 2.13 Å)"}, "shortest_distances_of_other_pairs_Å": {"Li–Li": 2.9, "Cu–Cu": 2.9, "Cu–Cr": 2.9, "Li–Cu": 2.9, "Li–Cr": 2.9}, "lowest_mixture_of_other_formulas": [{"formula": "Li2CrO4", "space_group": "R-3", "share_of_atoms": 0.438, "formation_energy_eV_per_atom": -2.08, "structure_is_from": "the Materials Project"}, {"formula": "Li2CuO2", "space_group": "Immm", "share_of_atoms": 0.312, "formation_energy_eV_per_atom": -1.609, "structure_is_from": "the Materials Project"}, {"formula": "CuO", "space_group": "C2/c", "share_of_atoms": 0.25, "formation_energy_eV_per_atom": -0.813, "structure_is_from": "the Materials Project"}], "energy_above_that_mixture_meV_per_atom": 67}, "notes_on_the_results": {"notes": ["Through its 6 O, Li1 shares edges with 6 Li and 6 Cu, and corners with 6 Cr. Through its 6 O, Li2 shares edges with 6 Li, 4 Cu and 2 Cr, and corners with 6 Cu. Through its 6 O, Cu shares edges with 6 Li, 4 Cu and 2 Cr, and corners with 6 Li. Through its 6 O, Cr shares edges with 6 Li and 6 Cu, and corners with 6 Li.", "Occupations of the d shells' natural orbitals, out of 1 for each spin, with U = 1 eV on Cr and 3 eV on Cu: Cu, majority 1.00 × 3, 0.99 × 2 and minority 1.00 × 3, 0.61, 0.52; Cr, majority 0.95 × 2, 0.93, 0.34 × 2 and minority 0.25 × 2, 0.10 × 3.", "Whether the band gap is direct is left open, since the calculated cell, of 32 atoms, is nearly 8 copies of a smaller one, whose bands it folds together."]}, "run_times": {"relaxation_and_ground_state": ["The learned potential PET-OMat, first guess at the structure, which DFT may not use (16 atoms): 11 s on 4 vCPUs (AMD EPYC).", "r²SCAN+U single point, 12 runs (16 atoms): from 7 s (5×5×5 k-mesh, light settings) to 57 s (4×4×4 k-mesh, spin-polarised) on 4 vCPUs (Intel Xeon), summing to 4.2 min.", "r²SCAN+U single point, 10 runs (spin-polarised): from 10 s to 46 s (both of those: 32 atoms, 64 k-points, light settings) on 16 vCPUs (Intel Xeon), summing to 2.9 min.", "r²SCAN+U search for the lowest filling of the orbitals (16 atoms, 16 k-points, spin-polarised, light settings): 96 s on 4 vCPUs (Intel Xeon).", "r²SCAN+U relaxation, 4 runs: from 7 s (16 atoms, 7×7×7 k-mesh, 5 steps) to 14 s (16 atoms, 5×5×5 k-mesh, spin-polarised, 6 steps) on 16 vCPUs (Intel Xeon), summing to 46 s.", "r²SCAN+U relaxation (16 atoms, 5×5×5 k-mesh, 8 steps): 28 s on 4 vCPUs (Intel Xeon).", "r²SCAN+U single point with band energies, 2 runs (32 atoms, 200 k-points, spin-polarised): 31 s (bands at 19 k-points) and 33 s (bands at 68 k-points) on 16 vCPUs (Intel Xeon).", "Together these used 1.7 vCPU-hours."]}}